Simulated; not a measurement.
{"formula": "LaNi3PdGa", "space_group": "P2/m", "property": "electric field gradients and quadrupole couplings", "method": {"name": "r²SCAN", "program": "our DFT code", "known_error": "In our tests on 74 crystals, 83 quadrupole couplings of various elements lay typically 10% from the measured ones, and within 25% four times in five, though small ones can be far off."}, "notes": ["The gradients are for atoms at rest. Vzz is the tensor's principal value of largest size. A coupling is the size of eQVzz/h, for the isotope's tabulated quadrupole moment Q (Stone, IAEA, INDC(NDS)-0833, 2021). A site's number counts its element's sites in the structure's order.", "The gradient at Pd is what is left of large parts that cancel. In our repeats of gradients over 0.3 × 10²¹ V/m² that passed our other checks, our DFT code's and VASP's sizes differed by over a quarter at 3 of 36 sites of Pd and 12 of 55 of Pt."], "caution": "Some of these results are doubtful; see the notes after them.", "structure": {"cell": {"a": 4.89, "b": 4.072, "c": 5.199, "beta": 116.21}, "sites": [["La", "1a", 0, 0, 0], ["Ni", "1f", 0, 0.5, 0.5], ["Ni", "2m", 0.3019, 0, 0.6217], ["Pd", "1e", 0.5, 0.5, 0], ["Ga", "1h", 0.5, 0.5, 0.5]], "relaxed_in": "r²SCAN", "starting_structure": "a calculated one, made by putting other elements into a structure from the Materials Project or the Crystallography Open Database and relaxing it with the learned potential PET-OMat"}, "values": {"sites": {"La": {"Vzz_1e21_V_per_m2": 8.94, "asymmetry": 0.29, "isotope": "139La", "quadrupole_coupling_size_MHz": 44.5, "highest_NQR_line_MHz": 9.46}, "Ni1": {"Vzz_1e21_V_per_m2": 2.06, "asymmetry": 0.25, "isotope": "61Ni", "quadrupole_coupling_size_MHz": 8.07, "highest_NQR_line_MHz": 4.08}, "Ni2": {"Vzz_1e21_V_per_m2": 2.31, "asymmetry": 0.64, "isotope": "61Ni", "quadrupole_coupling_size_MHz": 9.06, "highest_NQR_line_MHz": 4.83}, "Pd": {"Vzz_1e21_V_per_m2": -11.1, "asymmetry": 0.79, "isotope": "105Pd", "quadrupole_coupling_size_MHz": 178, "highest_NQR_line_MHz": 48.7}, "Ga": {"Vzz_1e21_V_per_m2": 7.26, "asymmetry": 0.49, "Vzz_axis": "at 65° to its shortest bond (to Ni)", "isotope": "69Ga", "quadrupole_coupling_size_MHz": 30.0, "highest_NQR_line_MHz": 15.6}}}, "ground_state": {"method": "r²SCAN", "program": "our DFT code", "energy_above_hull_meV_per_atom": 0, "magnetic_order": "none"}, "notes_on_the_results": {"notes": ["By Löwdin's projections, Ga's p orbital along the axis of Vzz holds 0.80 electrons, and the two across it 0.93 each on average. These counts move charge from anions to cations, so they compare only between sites with like neighbours, and to about 0.03 electron. In our tests an imbalance of under 0.2 electron followed the gradient poorly.", "The gradient at Ni1 and Ni2 is less sure than the known error says. In our repeats of gradients over 0.3 × 10²¹ V/m² that passed our other checks, our DFT code's and VASP's sizes differed by over a quarter at 17 of 48 sites of Ni and 12 of 44 of Ir, against 4% of all others.", "At La, Ni1, Ni2 and Pd, a coarser mesh of k-points may change the gradient by up to a quarter, or by 0.04 × 10²¹ V/m² where it is small."]}, "run_times": {"this_property": ["Our DFT code, r²SCAN single point with electric field gradients, 2 runs (6 atoms): 23 s (1,920 k-points) and 48 s (4,160 k-points) on 16 vCPUs (AMD EPYC).", "Our DFT code, r²SCAN single point (6 atoms, 864 k-points): 46 s on 4 vCPUs (AMD EPYC).", "Together these used 22 vCPU-minutes."]}}